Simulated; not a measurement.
{"formula": "GdRh2In", "space_group": "P4/mmm", "property": "electric field gradients and quadrupole couplings", "method": {"name": "r²SCAN", "program": "dft", "known_error": "In our tests on 74 crystals, none a known magnet or with a U, 83 quadrupole couplings lay typically 10% from the measured ones, but small ones can be far off, and in four salts with nearly degenerate d orbitals Fe's Mössbauer splittings were mostly 1.6 to 3 times too large."}, "notes": ["The gradients are for atoms at rest. Vzz is the tensor's principal value of largest size. A coupling is the size of eQVzz/h, for the isotope's tabulated quadrupole moment Q (Stone, IAEA, INDC(NDS)-0833, 2021).", "Spin–orbit coupling is left out, which can move the gradients at and beside Gd and In. In our tests it moved some heavy elements' by next to nothing, and Bi's in Bi₂Se₃ by over half.", "The gradient at Gd is less sure than the known error says: in our tests on three metals, Gd's was 0.4 to 1.6 times the measured one.", "The gradients are those of the magnetic state, whose order, uneven filling of the orbitals or slight distortion can give a site a gradient or an asymmetry that the structure's symmetry forbids. Where it makes a site's atoms differ, the largest is given. An NQR line leaves out the hyperfine field of that order, which would split it.", "The remaining notes are on the crystal's structure and ground state.", "r²SCAN can choose the wrong magnetic order in a metal."], "caution": "Some of these results are doubtful; see the notes after them.", "values": {"sites": {"Gd": {"Vzz_1e21_V_per_m2": 6.39, "asymmetry": 0.0, "isotope": "155Gd", "quadrupole_coupling_size_MHz": 196, "highest_NQR_line_MHz": 98.1}, "Rh": {"Vzz_1e21_V_per_m2": -5.69, "asymmetry": 0.3}, "In": {"Vzz_1e21_V_per_m2": 4.21, "asymmetry": 0.0, "Vzz_axis": "along c", "isotope": "115In", "quadrupole_coupling_size_MHz": 78.5, "highest_NQR_line_MHz": 13.1}}}, "structure": {"cell": {"a": 4.517, "c": 3.553}, "sites": [["Gd", "1a", 0, 0, 0], ["Rh", "2e", 0, 0.5, 0.5], ["In", "1c", 0.5, 0.5, 0]], "relaxed_in": "r²SCAN", "starting_structure": "a calculated one from the Open Quantum Materials Database"}, "ground_state": {"method": "r²SCAN", "program": "dft", "energy_above_hull_meV_per_atom": 0, "magnetic_order": "ferromagnetic", "kind_of_order_is_decided_in_this_method": false}, "notes_on_the_results": {"notes": ["By Löwdin's projections, In's p orbital along the axis of Vzz holds 0.70 electrons, and the two across it 0.78 each on average. These counts move charge from anions to cations, so they compare only between sites with like neighbours, and to about 0.03 electron. In our tests an imbalance of under 0.2 electron followed the gradient poorly.", "At Gd and Rh, a coarser mesh of k-points may change the gradient by up to a quarter, or by 0.04 × 10²¹ V/m² where it is small.", "The remaining notes are on the crystal's structure and ground state.", "The magnetic order is undecided, since the lowest states are too close to rank with confidence."]}, "run_times": {"this_property": ["r²SCAN single point with electric field gradients, 2 runs (4 atoms, spin-polarised): 67 s (5,400 k-points) and 4.5 min (13,608 k-points) on 16 vCPUs (Intel Xeon).", "r²SCAN single point (4 atoms, 3,072 k-points, spin-polarised): 3.0 min on 4 vCPUs (Intel Xeon).", "Together these used 1.7 vCPU-hours."]}}